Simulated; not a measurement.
{"formula": "CsYbF3", "space_group": "Pm-3m", "property": "band gap", "method": {"name": "HSE06, without phonons or spin–orbit coupling, but for the values that name the coupling", "program": "dft", "known_error": "In our tests on two compounds of divalent ytterbium, HSE06's gap without spin–orbit coupling was 0.3 and 0.85 eV narrower than the measured one."}, "notes": ["The change that spin–orbit coupling makes to the gap is from HSE06 made self-consistent with it.", "HSE06 puts ytterbium's filled 4f levels too high, so a gap that starts from them is too narrow, and far too narrow with the coupling.", "The remaining notes are on the crystal's structure and ground state.", "r²SCAN binds trivalent Yb too weakly, by about 0.6 eV for each Yb atom beyond its usual error, and divalent YbCl₂ by 0.4, in our tests against measurement."], "caution": "The crystal's structure or ground state is in some doubt; see the notes after the results.", "values": {"band_gap_eV": 1.84, "gap_type": "direct", "valence_top_at": "Γ", "conduction_bottom_at": "Γ", "least_direct_gap_eV": 1.84, "band_gap_with_spin_orbit_eV": 1.2, "least_direct_gap_with_spin_orbit_eV": 1.2}, "structure": {"cell": {"a": 4.591}, "sites": [["Cs", "1a", 0, 0, 0], ["Yb", "1b", 0.5, 0.5, 0.5], ["F", "3c", 0, 0.5, 0.5]], "relaxed_in": "r²SCAN", "starting_structure": "a calculated one from the Materials Project"}, "ground_state": {"method": "r²SCAN", "program": "dft", "energy_above_hull_meV_per_atom": 4, "band_gap_eV": 0.0, "band_gap_with_spin_orbit_eV": 0.0, "magnetic_order": "none"}, "notes_on_the_results": {"notes": ["The structure was relaxed as a metal's, since r²SCAN leaves it no gap.", "The remaining notes are on the crystal's structure and ground state.", "r²SCAN puts ytterbium's filled 4f states too high, which often closes a gap. In that functional the crystal's electrons nearly fill whole bands, so the real one may well be a semiconductor.", "Spin–orbit coupling takes the ground state's density of states at the Fermi level from 0.28 to 0.00 per eV per atom."]}, "run_times": {"this_property": ["HSE06 single point with band energies (5 atoms, 256 k-points, bands at 1 k-point): 24 s on 16 vCPUs (AMD EPYC).", "HSE06+SOC single point with band energies (5 atoms, 256 k-points, bands at 2 k-points): 2.4 min on 16 vCPUs (AMD EPYC).", "Together these used 44 vCPU-minutes."]}}